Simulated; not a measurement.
{"formula": "NaInNpBr6", "space_group": "P-31c", "property": "relaxed structure and formation energy", "method": {"name": "r²SCAN+U (U = 1 eV on Np)", "program": "dft", "known_error": "On 18 oxides and halides of Np and Pu in our tests, each left out of the fit of its elements' energies, it missed measured formation enthalpies by 0.04 eV per atom on average, but, partly against estimated enthalpies, it put some halides 0.05 to 0.27 too low."}, "notes": ["A learned potential took the relaxation's first steps, and DFT finished it. No distortion of lower symmetry was looked for, except any that an order of spins or orbitals brings, so the crystal may be unstable against one.", "The values with spin–orbit coupling rest on a further run, with no atom moved and the spins started along c. All the others leave it out.", "The hull is built from a list of measured and predicted phases of these elements, in the same method. Most of those were relaxed by a learned potential and then loosely by DFT, which in a few left the potential's cell as it was.", "The energies of the metals with a U, and of O₂, F₂ and Cl₂, each have a shift that is fitted to measured formation enthalpies.", "In our tests on halides, partly against estimated enthalpies, the method favoured trivalent Np too much, by up to 0.25 eV per atom, which bears on the energy above the hull.", "The formation energy is relative to bcc Na, tetragonal In, Np's fitted energy and solid Br₂.", "Our list of phases has no other structure of this formula, so none was compared.", "The moments on neptunium are the spins alone, without the orbital moment, which opposes the spin and is usually as large or larger. The real moments on neptunium, and their order, may be quite different, or they may vanish.", "Neptunium has no stable isotope, so this crystal is radioactive.", "The formation energy isn't corrected for spin–orbit coupling.", "In our tests on NpO₂ and PuO₂, the gap in r²SCAN+U was 0.9 to 1.4 eV too narrow (against the measured gaps in McCleskey et al., J. Appl. Phys. 113, 013515, 2013).", "r²SCAN+U can choose the wrong magnetic order, or give one to a crystal that really has none."], "caution": "Some of these results are doubtful; see the notes after them.", "structure": {"cell": {"a": 7.438, "c": 13.799}, "sites": [["Na", "2c", "1/3", "2/3", 0.25], ["In", "2b", 0, 0, 0], ["Np", "2d", "2/3", "1/3", 0.25], ["Br", "12i", 0.0191, 0.3707, 0.6337]], "relaxed_in": "r²SCAN+U (U = 1 eV on Np)", "before_relaxation": {"source": "a calculated one from the Alexandria database", "space_group": "P-31c", "cell": {"a": 7.525, "c": 13.902}, "sites": [["Na", "2c", "1/3", "2/3", 0.25], ["In", "2b", 0, 0, 0], ["Np", "2d", "2/3", "1/3", 0.25], ["Br", "12i", 0.0231, 0.3722, 0.6344]]}}, "values": {"formation_energy_eV_per_atom": -1.486, "energy_above_hull_meV_per_atom": 109, "band_gap_eV": 1.06, "gap_is_direct": false, "least_direct_gap_eV": 1.14, "density_g_per_cm3": 4.29, "volume_Å3_per_atom": 36.73, "magnetic_order": "antiferromagnetic", "kind_of_order_is_decided_in_this_method": false, "net_moment_μB_per_formula_unit": 0.0, "band_gap_with_spin_orbit_eV": 0.99, "dimensions_of_bonding": 3, "is_polar": false, "nearest_neighbours_Å": {"Np–Br": 2.78, "Na–Br": 2.97, "In–Br": 3.26}, "neighbours": {"Na": "6 Br at 2.97 Å [NaBr₆ octahedron, angles 80 to 94°]", "In": "6 Br at 3.26 Å [InBr₆ octahedron]", "Np": "6 Br at 2.78 Å [NpBr₆ octahedron, angles 87 to 93°]", "Br": "1 Np at 2.78 Å, 1 Na at 2.97 Å and 1 In at 3.26 Å"}, "lowest_mixture_of_other_formulas": [{"formula": "NpBr3", "space_group": "P6_3/m", "share_of_atoms": 0.444, "formation_energy_eV_per_atom": -1.975, "structure_is_from": "the Materials Project"}, {"formula": "NaBr", "space_group": "Fm-3m", "share_of_atoms": 0.222, "formation_energy_eV_per_atom": -1.807, "structure_is_from": "the Materials Project"}, {"formula": "In2Br3", "space_group": "P2_12_12_1", "share_of_atoms": 0.185, "formation_energy_eV_per_atom": -0.886, "structure_is_from": "the Materials Project"}, {"formula": "InBr3", "space_group": "C2/m", "share_of_atoms": 0.148, "formation_energy_eV_per_atom": -1.024, "structure_is_from": "the Materials Project"}], "energy_above_that_mixture_meV_per_atom": 109}, "notes_on_the_results": {"notes": ["Through its 6 Br, Na shares edges with 3 Np, and corners with 6 In. Through its 6 Br, In shares corners with 6 Na and 6 Np. Through its 6 Br, Np shares edges with 3 Na, and corners with 6 In.", "The magnetic order is undecided, since the lowest states are too close to rank with confidence. The spins lie 7.4 Å or more apart and hardly couple, so they would be paramagnetic at all but the lowest temperatures.", "The gap depends on the order: in r²SCAN+U and on the same k-points, another state, with a net moment of 3.0 μB per formula unit, has a gap that is 0.08 eV narrower.", "Occupations of the f shells' natural orbitals, out of 1 for each spin, with U = 1 eV on Np: Np, majority 1.00 × 3, 0.18, 0.17 × 2, 0.00 and minority 0.09 × 3, 0.03 × 2, 0.02, 0.00. These 5f orbitals are found without spin–orbit coupling, which would mix them, so the real states are combinations of them.", "The electrons with a U may settle in several states, and this is the lowest that a search found in this cell.", "The band gap is indirect, from Γ to a point near k = (0.67, −0.33, 0.11). The least direct gap lies at Γ. Here k is in the reciprocal axes of the conventional cell."]}, "run_times": {"relaxation_and_ground_state": ["The learned potential PET-OMat, first guess at the structure, which DFT may not use (18 atoms): 8 s on 4 vCPUs (AMD EPYC).", "r²SCAN+U single point, 6 runs (18 atoms, spin-polarised): from 78 s to 2.4 min (both of those: 32 k-points, light settings) on 4 vCPUs (Intel Xeon), summing to 9.8 min.", "r²SCAN+U single point, 5 runs (spin-polarised): from 30 s to 82 s (both of those: 36 atoms, 16 k-points, light settings) on 16 vCPUs (Intel Xeon), summing to 5.2 min.", "r²SCAN+U search for the lowest filling of the orbitals, 2 runs (18 atoms, 2×2×2 k-mesh, spin-polarised, light settings): 71 s to 14 min each on 4 vCPUs (Intel Xeon).", "r²SCAN+U relaxation, 4 runs (18 atoms, spin-polarised): from 50 s (75 k-points, 2 steps) to 2.3 min (18 k-points, 8 steps) on 16 vCPUs, summing to 6.4 min.", "r²SCAN+U single point with band energies, 3 runs (18 atoms, spin-polarised): from 37 s (12 k-points, bands at 8 k-points) to 2.3 min (75 k-points, bands at 29 k-points) on 16 vCPUs (Intel Xeon), summing to 4.0 min.", "r²SCAN+U+SOC single point with band energies (18 atoms, 12 k-points, bands at 8 k-points): 2.9 min on 16 vCPUs (Intel Xeon).", "Together these used 6.6 vCPU-hours."]}}